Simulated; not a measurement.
{"formula": "Ge", "crystal": "Ge", "space_group": "Fd-3m", "property": "how much a point defect lowers the lattice thermal conductivity", "of": {"defect": "Au on Ge's site", "site": "8a (0.125, 0.125, 0.125)", "charge": 0, "unpaired_electrons": 1, "masses_amu": {"Au": 197.0, "Ge": 72.6}, "1e20_per_cm3_as_percent_of_the_atoms": 0.23}, "method": {"programs": "VASP 6.6.1, with our own scripts for the relaxations and force constants", "steps": ["The defect's spin and starting structure were taken from a separate search of ours in VASP, among several structures. By that search's energies in r²SCAN, set against HSE06's band edges, this is its stable charge for Fermi levels from 0.09 to 0.35 eV above the valence-band top, in a gap of 0.76 eV.", "The aim was to relax it in r²SCAN in supercells of 64 and 216 sites, and in HSE06 and PBEsol in 64, and to take its force constants from moving the nearby atoms by ±0.02 Å, for its scattering of phonons. The runs have a cutoff of 420 eV and one k-point, away from Γ, but for r²SCAN's relaxation in the small supercell, which has 4 symmetric ones."], "sites_in_the_supercells": {"small": 64, "large": 216}}, "no_result": "Relaxed in r²SCAN, in the small supercell with 4 symmetric k-points, its highest filled level lies only 0.05 eV below the lowest empty one of that spin. Its vibrations would then mix those levels, which force constants don't describe.", "structure": {"host": {"cell_in_Å": {"r²SCAN": {"a": 5.68}, "HSE06": {"a": 5.675}, "PBEsol": {"a": 5.701}}, "sites_in_r²SCAN": [["Ge", "8a", 0.125, 0.125, 0.125]], "origin_choice": 2, "starting_structure": "a measured one from the Crystallography Open Database"}}, "run_times": ["r²SCAN relaxation in VASP (64 atoms): 612 s on 32 vCPUs (AMD EPYC)."]}